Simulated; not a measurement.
{"formula": "Ca3Si2O6(OH)2·2H2O", "space_group": "Cc", "property": "effective masses", "method": {"name": "r²SCAN without spin–orbit coupling or phonons, as the bare bands' conductivity masses, averaged over each edge's carriers at 300 K", "program": "The DFT code and BoltzTraP2 26.3.1", "known_error": "We have no test on bands as narrow as its holes', whose masses depend strongly on the functional, and whose real carriers often hop as small polarons, while in our tests the electrons' masses of 12 semiconductors were 8% off HSE06's."}, "notes": ["A carrier's mass is the harmonic mean over directions.", "The distance to the next band is the least at one k-point, among the states within 0.1 eV of the edge.", "Coordinates of k are in the reciprocal axes of the conventional cell.", "The remaining notes are on the crystal's structure and ground state.", "The gap in r²SCAN is typically 20 to 30% too narrow, by our tests."], "structure": {"cell": {"a": 16.212, "b": 5.627, "c": 11.612, "beta": 126.37}, "sites": [["Ca", "4a", 0, 0.2004, 0], ["Ca", "4a", 0.1187, 0.2195, 0.8212], ["Ca", "4a", 0.1836, 0.2878, 0.5786], ["H", "4a", 0.2979, 0.3002, 0.1577], ["H", "4a", 0.3233, 0.1554, 0.5223], ["H", "4a", 0.3267, 0.3665, 0.054], ["H", "4a", 0.3496, 0.0225, 0.7887], ["H", "4a", 0.4063, 0.262, 0.9522], ["H", "4a", 0.4375, 0.112, 0.0852], ["Si", "4a", 0.2222, 0.2314, 0.2888], ["Si", "4a", 0.4738, 0.1974, 0.7893], ["O", "4a", 0.0345, 0.0597, 0.3691], ["O", "4a", 0.0439, 0.4772, 0.8938], ["O", "4a", 0.1499, 0.0151, 0.1834], ["O", "4a", 0.1623, 0.4801, 0.2268], ["O", "4a", 0.2459, 0.1555, 0.4454], ["O", "4a", 0.2678, 0.3591, 0.0575], ["O", "4a", 0.3308, 0.2315, 0.3107], ["O", "4a", 0.3644, 0.1945, 0.7764], ["O", "4a", 0.4368, 0.2813, 0.0546], ["O", "4a", 0.4414, 0.159, 0.6293]], "relaxed_in": "r²SCAN", "starting_structure": "a calculated one from the Materials Project"}, "values": {"electron_mass_mₑ": 0.48, "electron_masses_by_direction_mₑ": {"at 11° from the normal to the ab plane": 0.47, "across that direction": 0.49}, "electron_density_of_states_mass_mₑ": 0.48, "effective_density_of_conduction_states_at_300_K_per_cm3": 8.3e+18, "conduction_bottom_at": "Γ", "distance_to_the_next_conduction_band_eV": 1.21, "hole_mass_mₑ": 4.5, "hole_masses_by_direction_mₑ": {"along b": 2.1, "at 14° from the normal to the ab plane": 6.2, "at 14° from a": 42}, "hole_density_of_states_mass_mₑ": 6.3, "effective_density_of_valence_states_at_300_K_per_cm3": 3.9e+20, "valence_top_at": "zone-boundary point k = (1, 0, 0)", "distance_to_the_next_valence_band_eV": 0.0}, "ground_state": {"method": "r²SCAN", "program": "dft", "energy_above_hull_meV_per_atom": 0, "magnetic_order": "none"}, "run_times": {"this_property": ["r²SCAN single point with band energies, 5 runs (42 atoms, 24 k-points): from 27 s (bands at 43 k-points) to 97 s (bands at 320 k-points) on 16 vCPUs (AMD EPYC), summing to 5.6 min.", "BoltzTraP2, band interpolation and Boltzmann transport (42 atoms, 7 bands, 346 irreducible k-points): 5 s on 4 vCPUs (Intel Xeon).", "Together these used 89 vCPU-minutes."]}}